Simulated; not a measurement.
{"material": "amorphous Fe₆₃B₁₄Co₁₃Hf₁₀", "nominal_atomic_percent": {"B": 14.0, "Co": 13.0, "Fe": 63.0, "Hf": 10.0}, "how_its_cells_were_made": "The learned potential PET-OMat-S 1.0 cooled 4 melts of about 100 atoms (starting temperature 3900 to 4300 K) at 110 to 120 K/ps, with its pressure corrected to DFT's, to 45% of their starting temperature, and then to 300 K in a few ps. VASP, in r²SCAN at one k-point, with collinear spin from a ferromagnetic start, then relaxed each glass's atoms and volume at 0 K. So fast a quench leaves more disorder than a real glass has, and the composition may really crystallise or unmix.", "cell": "Number 4 of 4. One cell's values scatter about the glass's.", "atoms_in_the_cell": {"B": 15, "Co": 13, "Fe": 64, "Hf": 10}, "structure": {"method": "A learned potential's quench, relaxed in r²SCAN by VASP.", "cubic_cell_side_angstrom": 10.609, "positions_angstrom": {"B": [[3.0, 3.03, 6.85], [3.3, 5.6, 4.9], [0.95, 10.12, 7.88], [10.12, 6.68, 5.77], [7.52, 10.43, 9.23], [4.98, 6.41, 1.43], [4.38, 9.72, 4.24], [9.4, 9.86, 6.07], [9.25, 4.08, 4.43], [3.32, 3.29, 0.43], [2.77, 8.85, 1.75], [0.92, 0.66, 3.67], [7.67, 0.3, 3.97], [5.66, 4.19, 9.19], [5.09, 10.31, 7.38]], "Co": [[6.22, 9.54, 3.47], [8.0, 3.19, 1.55], [6.31, 4.27, 5.06], [9.24, 10.14, 10.53], [0.78, 0.24, 9.86], [6.59, 7.11, 4.44], [4.01, 7.94, 7.42], [4.29, 5.18, 10.52], [4.15, 1.44, 7.67], [1.81, 4.6, 0.68], [8.66, 5.68, 1.24], [9.68, 10.46, 4.05], [1.58, 7.66, 3.12]], "Fe": [[6.73, 9.32, 0.4], [4.92, 5.79, 3.5], [1.29, 2.42, 0.08], [6.98, 4.91, 7.71], [2.46, 9.93, 3.67], [10.03, 4.05, 0.16], [7.28, 9.96, 7.17], [5.05, 3.65, 7.0], [5.81, 8.79, 8.75], [2.92, 6.62, 1.54], [6.78, 7.35, 2.09], [9.1, 3.94, 8.13], [7.91, 8.94, 5.02], [0.32, 6.33, 1.43], [0.72, 6.44, 7.42], [2.02, 5.13, 3.22], [1.74, 8.48, 6.81], [7.73, 5.1, 3.35], [0.2, 8.57, 8.99], [8.11, 3.3, 6.0], [4.79, 5.97, 8.39], [5.75, 3.13, 3.02], [2.99, 5.24, 6.97], [9.63, 1.97, 9.51], [0.64, 0.16, 5.95], [8.23, 5.94, 5.73], [3.63, 3.53, 8.95], [9.0, 7.67, 3.23], [8.12, 2.43, 3.77], [10.21, 4.66, 6.15], [0.09, 8.44, 4.86], [1.27, 8.43, 0.46], [10.35, 3.88, 2.54], [8.27, 8.54, 9.06], [2.42, 1.6, 5.35], [3.98, 4.36, 2.03], [6.99, 7.32, 7.27], [6.33, 4.84, 1.44], [9.04, 7.95, 0.71], [3.33, 1.44, 10.23], [5.1, 6.08, 6.02], [8.43, 0.98, 5.78], [9.39, 8.13, 7.0], [7.62, 3.92, 10.0], [1.78, 1.41, 7.91], [1.86, 0.13, 1.37], [9.5, 0.02, 8.04], [10.53, 2.36, 4.5], [10.18, 2.17, 6.95], [5.42, 0.38, 9.6], [4.44, 8.12, 2.74], [3.45, 7.74, 4.89], [0.17, 9.34, 2.32], [4.45, 8.03, 0.11], [5.5, 8.84, 5.83], [3.37, 10.13, 6.08], [7.51, 1.26, 0.15], [3.95, 3.65, 4.72], [10.28, 5.79, 3.87], [1.5, 6.47, 5.25], [8.23, 9.79, 2.22], [1.66, 3.92, 5.37], [6.77, 1.12, 2.34], [5.44, 2.73, 0.32]], "Hf": [[2.33, 2.4, 2.68], [2.3, 6.62, 9.46], [9.97, 1.35, 1.75], [1.07, 3.91, 8.44], [6.99, 1.98, 8.07], [6.65, 6.56, 10.09], [4.51, 0.02, 1.63], [3.07, 9.74, 9.05], [5.6, 1.17, 5.15], [9.51, 6.2, 9.19]]}}, "density": {"method": "The volume that VASP's r²SCAN gave after the learned potential's quench.", "known_error": "Against 31 measured amorphous metals it was 3% high on average, and its root-mean-square error in a change was 9%.", "g_per_cm3": 8.74}}